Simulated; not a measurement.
{"formula": "Sr2Mg7", "space_group": "R-3m", "property": "optical response and colour of a metal", "method": {"name": "r²SCAN", "program": "dft", "known_error": "In our tests on 21 metals, its reflectance near 633 nm missed the measured one by 4 percentage points in the median, but by 19 to 28 in copper, TiN and AuAl₂, and in an earlier test by 38 in VN."}, "notes": ["The spectrum is that of independent particles, without local fields or spin–orbit coupling. The free electrons' damping isn't calculated, but taken as 0.1 eV. The transitions between bands are smeared by 0.1 eV, and their lifetimes, which would smooth peaks and dips, are left out.", "A reflectance is a flat surface's at normal incidence, and the colour is that of its mirror reflection in daylight. They and ε are means over polarisations. The film is free-standing and has that mean ε, and the sunlight is AM1.5G. The sphere is far smaller than the wavelength, and a value for a range is a mean over photon energy.", "The lowest plasmon is taken as the first energy at which ε₁ rises through zero with an ε₂ under 2, or under 5 if that zero is sharp. The strongest peak of energy loss can lie far higher. Over 8 eV ε₁ often grazes zero, so the plasmon can be many eV wide, and another zero could have counted. Its energy hasn't been tested against measurement."], "values": {"unscreened_plasma_energy_of_free_electrons_eV": 3.94, "least_unscreened_plasma_energy_over_polarisations_eV": 3.67, "polarisation_of_plasmon_and_onset": "none, as they are those of the mean ε", "lowest_plasmon_eV": 9.76, "interband_onset_eV": null, "reflectance_percent": {"450 nm": 70, "550 nm": 74, "633 nm": 74, "650 nm": 74}, "permittivity_at_633_nm": {"ε1": -15, "ε2": 13}, "interband_ε2": {"0.5 eV": 78, "0.75 eV": 56, "1 eV": 34, "1.25 eV": 23, "1.5 eV": 19, "2 eV": 12, "3 eV": 5.5, "5 eV": 1.4}, "plasmonic_quality_−ε1/ε2_at_633_nm": 1.2, "colour_CIELAB": {"L*": 89, "a*": -2, "b*": 3, "C*": 3}, "sunlight_absorbed_by_an_opaque_piece_percent": 24, "daylight_through_a_10_nm_film_percent": 33, "width_of_hyperbolic_range_eV": 0.0, "absorption_of_a_small_sphere_in_water_um2_per_um3": {"400 to 700 nm": 21, "700 to 1350 nm": 3.9}, "mean_interband_ε2_from_800_to_2500_nm": 39}, "structure": {"cell": {"a": 6.318, "c": 45.428}, "sites": [["Sr", "6c", 0, 0, 0.3491], ["Sr", "6c", 0, 0, 0.4461], ["Mg", "3a", 0, 0, 0], ["Mg", "6c", 0, 0, 0.1119], ["Mg", "6c", 0, 0, 0.2214], ["Mg", "9d", 0.5, 0, 0.5], ["Mg", "18h", 0.1662, 0.8338, 0.7237]], "relaxed_in": "r²SCAN", "starting_structure": "a calculated one from the Alexandria database"}, "ground_state": {"method": "r²SCAN", "program": "dft", "energy_above_hull_meV_per_atom": 14, "magnetic_order": "none"}, "notes_on_the_results": {"notes": ["The free electrons' plasma energy is 3.94 eV (4.1 across c and 3.7 along c). With the transitions between bands, the lowest plasmon lies at 9.76 eV, where the mean ε₁ rises through zero and ε₂, with the free electrons' part, is 0.14.", "The mean ε₂ of the transitions between bands is already over 1 at 0.3 eV, the lowest energy that is looked at, so no onset is given. A clear window, in which it stays under 1 just above the plasmon, is looked for only where the plasmon lies under 5 eV.", "At 633 nm, depending on the polarisation, it reflects 73% across c and 75% along c, a contrast of 2 points.", "Between 0.5 and 5 eV, a small sphere of it in water absorbs with its most prominent peak at 4.60 eV, where its cross-section for each volume is 288 μm² per μm³ and ε is −3.0 + 1.4i for the polarisation that absorbs most. The sphere's plasmon needs ε₁ near −3.5 and a small ε₂."]}, "run_times": {"this_property": ["r²SCAN single point with independent-particle optics (18 atoms, 121 k-points, 256 bands, k·p interpolation between the k-points): 2.3 min on 4 vCPUs (AMD EPYC)."]}}